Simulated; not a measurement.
{"property": "capture of carriers at a defect's level", "host": "silicon", "formula": "Si", "space_group": "Fd-3m", "defect": "Ga on a site of Si next to Pt on a site of Si", "symbol": "Ga_Si–Pt_Si", "level": "(0/-1)", "series": ["Capture at the levels of Ga_Si–Pt_Si in silicon", "Capture at the (0/-1) level of Ga_Si in silicon, alone and with a neighbouring defect", "Capture at the (0/-1) level of Pt_Si in silicon, alone and with a neighbouring defect"], "method": "Every value is calculated by DFT, and not measured, in our plane-wave PAW DFT code. Each is under its method's name: the screened hybrid HSE06; DD-r²SCAN, which is r²SCAN with a share of 1/ε∞ = 0.089 of unscreened exact exchange; the middle-range hybrid HISS; or plain r²SCAN, whose gap is too narrow. The cell has 216 sites, on r²SCAN's lattice, with a shifted 2×2×2 k-mesh and smooth cutoffs centred on 330 eV (HSE06 and HISS) and 570 eV (DD-r²SCAN and r²SCAN). Each charge's start came from a search of many sites, shapes and spins in r²SCAN and HSE06, on an earlier build. HSE06 relaxed those starts. To find two states that a downhill path joins, one charge's structure is then given the other charge and relaxed. Each method relaxed both states at those spins, and followed each along the line through the minima, with closed shells kept unpolarised. Lower electronic states were searched for at both minima's structures, and not at the other points. The points take a looser SCF tolerance than the default, which moved a test's energy by under 0.2 meV. Where the carrier leaves its orbital on the defect, the difference of the two curves is extended as a straight line. Levels have Kumagai and Oba's correction (Phys. Rev. B 89, 195205), and count from that method's own band edges. Cross-sections follow Alkauskas, Yan and Van de Walle (Phys. Rev. B 90, 075202), on each method's anharmonic curves. All take HSE06's electron–phonon coupling with the bands within 26 meV of the edge, uncorrected for the cell's charge, and a point charge's Sommerfeld factor at HSE06's harmonic mean mass. That analysis is by our own code. There is no spin–orbit coupling, dispersion term, vibrational entropy or narrowing of the gap by vibrations.", "lab_check": {"result": "This kind missed most of the marks that were set before it was compared with measurements. Only its levels passed. The figures are HSE06's, mostly for Si, Ge and GaN, and no gate oxide or silicon nitride was checked.", "levels": "Passed in HSE06 and DD-r²SCAN, and missed in the other two. 55 of 57 were found, and missed by 0.13 eV on average (10% of the gap), and by up to 0.67. DD-r²SCAN's missed by 0.13, HISS's by 0.18 and r²SCAN's by 0.28. Differences within a host missed by 0.14 eV, which is 90% of their mean size, though those over 0.2 eV had the right sign in 93% of pairs. The only three in oxides (Ga₂O₃ and ZnO) were all about 0.4 eV too shallow (34 to 71% of their depth). HSE06's gaps of GaN and AlN are 8% too narrow, and the other hybrids' 5 to 16% too wide. Oxides' gaps may be further off.", "relaxation_energies": "Missed. 20 were too large by 0.17 eV on average (53% of the measured mean), as an offset and not a factor, and the other hybrids' were larger still. In GaN about 0.07 eV of that comes from how the measured ones are defined. Changes within a host were good to 28%, and those over 0.1 eV had the right sign in 96% of pairs. Ten phonon energies were 37% too low, largely as they leave out the ions beyond the cell.", "light": "Missed. All 16 energies were too low, by 0.45 eV on average (17%; DD-r²SCAN's missed by 12% and HISS's by 11%) and by up to 1.3 in ZnO, though changes over 0.2 eV within a host all had the right sign. Ten widths in GaN were within 11% on average, but their order was unreliable.", "cross_sections": "Missed badly. 30 of 44 got a value. The 16 that release under three times their relaxation energy were off by a median factor of 10, and by up to 10⁵. The other 14 were off by a median factor of about 6,000, and by up to 10¹⁰ or more, nearly all too low, as were all 7 at attractive centres.", "barriers": "Missed. The cross-sections' own had a value for only 11, which missed by 0.02 eV on average, or as much as their size. Of the 16 classical barriers on the curves, 8 were under 0.1 eV, and the rest were 0.12 to 2.3 eV. So a high barrier or a small cross-section here doesn't show that the real capture is slow."}, "known_error": "A random sample, of 69 levels of 25 defects, was repeated in HSE06 in a cell about twice as large, at one k-point. In gaps over 2 eV the levels moved by 0.3% of the gap on average, the relaxation energies by 1.5% of their mean and the barriers by 5% of theirs. In narrower gaps those were 1.3%, 7% and 27%, the last mostly in a few cases. Cross-sections typically moved under twofold, but at worst by over 10⁵ (in Ge). By the later, fuller set of those repeats, about one in nine distances between the minima, and one in seven Huang–Rhys factors, moved by 10% or more. Searching 26 crossings in all coordinates changed their barriers by about 20% of their mean, and lowered 5 by over 0.1 eV. In a small cell, VASP's HSE06 repeated 172 sums of the two relaxation energies to 0.3% of their mean in the wider gaps, and to 0.5% in the narrower. In one more it ended in another electronic state, and was 55% higher. A barrier that rests on an extended curve is rough. Searching 61 defects again, with three times the random moves, found a lower state at 7 of their 183 stable charges (4%).", "definitions": "Q is the mass-weighted distance along the straight line from the higher charge's minimum (x = 0) to the lower's (x = 1). A charge's relaxation energy is its energy at the other's structure above its own minimum. Its phonon energy is from the cell's curvature along Q about that minimum, and its Huang–Rhys factor counts the phonons in its relaxation. A barrier on the curves is the least classical energy at which the two states meet, with the carrier at its band's edge. Tunnelling or a crossing off the line can make a real activation energy far lower, and a repulsive centre's field adds to it. Marcus's is (released − λ)²/4λ, for the mean relaxation energy λ, where the two are within twofold. A capture is inverted if it releases more than the final charge's relaxation energy. Light's energies are vertical ones, between the level and that band's edge. They're given where they lie in the gap and both charges keep the carrier on the defect, and don't show that it glows. A width is at half height, for a Gaussian. It takes one vibration along the line for all those in the cell, and so is narrower than they would give wherever soft and stiff ones both take part. A cross-section is for direct capture by many phonons alone, into one final structure, and is the coefficient over √(3kT/m), with the density-of-states mass. It leaves out capture through excited or hydrogen-like states, other vibrations, Auger capture and light, so a real one can be far larger. The carrier is taken to be in its band, though many oxides trap holes by themselves. A host's atom between the sites, with an empty site beside it, has sometimes just swung aside by about 1 Å, with its bonds whole. A small v is a vacancy.", "notes_with_values_in_HSE06_unless_they_name_another_method": ["Some of these results are doubtful; see the notes after them."], "band_gap_eV": {"HSE06": 1.14, "DD-r²SCAN": 1.15, "HISS": 1.42, "r²SCAN": 0.77}, "level_above_valence_band_eV": {"HSE06": 0.74, "DD-r²SCAN": 0.77, "HISS": 0.91, "r²SCAN": 0.61}, "distance_between_the_minima_u½Å": {"HSE06": 3.04, "DD-r²SCAN": 2.85, "HISS": 3.04, "r²SCAN": 2.7}, "longest_move_of_an_atom_Å": {"HSE06": 0.16, "DD-r²SCAN": 0.15, "HISS": 0.16, "r²SCAN": 0.14}, "states": [{"charge": 0, "net_spin_μB": 1, "structure_in_HSE06": "One Pt lies on a 4-fold site of Si, with 3 Si at 2.33 to 2.34 Å and 1 Ga at 2.51 Å. One Ga lies on a 4-fold site of Si, with 3 Si at 2.40 to 2.41 Å and 1 Pt at 2.51 Å. Those two atoms are 2.51 Å apart.", "relaxation_energy_eV": {"HSE06": 0.18, "DD-r²SCAN": 0.17, "HISS": 0.2, "r²SCAN": 0.15}, "phonon_energy_meV": {"HSE06": 13, "DD-r²SCAN": 14, "HISS": 14, "r²SCAN": 13}, "Huang_Rhys_factor": {"HSE06": 14.0, "DD-r²SCAN": 12.0, "HISS": 15.0, "r²SCAN": 11.0}}, {"charge": -1, "net_spin_μB": 0, "structure_in_HSE06": "One Pt lies 0.31 Å from a 4-fold site of Si, with 3 Si at 2.31 Å and 1 Ga at 2.51 Å. One Ga lies on a 4-fold site of Si, with 3 Si at 2.41 to 2.42 Å and 1 Pt at 2.51 Å. Those two atoms are 2.51 Å apart.", "relaxation_energy_eV": {"HSE06": 0.18, "DD-r²SCAN": 0.17, "HISS": 0.2, "r²SCAN": 0.14}, "phonon_energy_meV": {"HSE06": 13, "DD-r²SCAN": 14, "HISS": 14, "r²SCAN": 13}, "Huang_Rhys_factor": {"HSE06": 14.0, "DD-r²SCAN": 12.0, "HISS": 15.0, "r²SCAN": 11.0}}], "electron_capture": {"reaction": "Ga_Si–Pt_Si(0) + e⁻ → Ga_Si–Pt_Si(-1)", "centre": "neutral", "energy_released_eV": {"HSE06": 0.4, "DD-r²SCAN": 0.37, "HISS": 0.51, "r²SCAN": 0.16}, "barrier_rests_on_an_extended_curve_in": "HSE06, DD-r²SCAN and HISS", "barrier_on_the_curves_eV": {"HSE06": 0.07, "DD-r²SCAN": 0.07, "HISS": 0.16, "r²SCAN": "not found, as too few points count"}, "Marcus's_barrier_eV": {"HSE06": 0.07, "DD-r²SCAN": 0.06, "HISS": 0.12, "r²SCAN": 0.0}, "emitted_light_eV": {"HSE06": 0.21, "DD-r²SCAN": 0.21, "HISS": 0.31}, "its_width_at_0_K_eV": {"HSE06": 0.11, "DD-r²SCAN": 0.1, "HISS": 0.12}, "absorbed_light_that_frees_the_carrier_eV": {"HSE06": 0.57, "DD-r²SCAN": 0.54, "HISS": 0.71, "r²SCAN": 0.31}, "direct_multiphonon_cross_section_at_300_K_cm²": {"HSE06": 2.8e-16, "DD-r²SCAN": 2.2e-16, "HISS": 2.1e-17}, "its_range_among_the_hybrids_in_decades": 1.1, "in_HSE06": {"coupling_eV_per_u½Å": 0.0043, "coupling_taken_at": "Ga_Si–Pt_Si(-1)", "Sommerfeld_factor_at_300_K": 1.0, "coefficient_at_300_K_cm³_per_s": 5.7e-09, "cross_section_cm²": {"150 K": 7.2e-17, "450 K": 4.2e-16}, "its_activation_energy_near_300_K_eV": 0.04}}, "hole_capture": {"reaction": "Ga_Si–Pt_Si(-1) + h⁺ → Ga_Si–Pt_Si(0)", "centre": "attractive", "energy_released_eV": {"HSE06": 0.74, "DD-r²SCAN": 0.77, "HISS": 0.91, "r²SCAN": 0.61}, "barrier_rests_on_an_extended_curve_in": "HSE06, DD-r²SCAN, HISS and r²SCAN", "barrier_on_the_curves_eV": {"HSE06": "0.6 to 1.1, by where the extension begins", "DD-r²SCAN": "0.7 to 1.2, by where the extension begins", "HISS": "0.8 to 1.3, by where the extension begins", "r²SCAN": 0.46}, "Marcus's_barrier_eV": {"HSE06": 0.45, "DD-r²SCAN": 0.55, "HISS": 0.62, "r²SCAN": 0.38}, "emitted_light_eV": {"HSE06": 0.57, "DD-r²SCAN": 0.61, "HISS": 0.71, "r²SCAN": 0.47}, "its_width_at_0_K_eV": {"HSE06": 0.11, "DD-r²SCAN": 0.11, "HISS": 0.12, "r²SCAN": 0.1}, "absorbed_light_that_frees_the_carrier_eV": {"HSE06": 0.93, "DD-r²SCAN": 0.94, "HISS": 1.11, "r²SCAN": 0.76}, "doubts_on_the_cross_section": "An attractive centre often captures much faster through its hydrogen-like states.", "direct_multiphonon_cross_section_at_300_K_cm²": {"r²SCAN": 4.2e-19}, "in_HSE06": {"coupling_eV_per_u½Å": 0.018, "coupling_taken_at": "Ga_Si–Pt_Si(0)", "Sommerfeld_factor_at_300_K": 6.9}}, "agreement_between_methods": {"the_level_lies": {"in the gap's upper half": "HSE06, DD-r²SCAN, HISS and r²SCAN"}, "the_electron's_capture_is": {"inverted": "HSE06, DD-r²SCAN, HISS and r²SCAN"}, "the_hole's_capture_is": {"inverted": "HSE06, DD-r²SCAN, HISS and r²SCAN"}, "range_of_λ_among_the_hybrids_as_percent_of_its_mean": 18}, "atoms_in_HSE06": {"orbital_that_takes_the_carrier": "By Löwdin's projections at x = 0.5 and one k-point, which can make like atoms differ, it has 21% on Si3 (mostly p), 21% on Si2 (mostly p) and 12% on Pt1 (mostly d), and 12% on the half of the atoms that is furthest from the defect.", "bonds_and_near_distances_that_change_most_Å_from_0_to_-1": ["Si2–Si8 2.331 → 2.294", "Si7–Si3 2.331 → 2.294", "Si3–Pt1 2.342 → 2.312", "Si2–Pt1 2.342 → 2.311", "Si10–Si8 2.346 → 2.320", "Si9–Si7 2.346 → 2.320"], "columns": "atom | place at x = 0, in Å from the defect's middle | move to x = 1, in Å | moments at x = 0 and 1, in μB", "nearest_atoms": ["Pt1 | -0.70 0.70 -0.77 | -0.03 0.03 -0.16 | 0.23 0.00", "Ga1 | 0.70 -0.70 0.77 | -0.08 0.08 -0.07 | 0.02 0.00", "Si1 | -2.00 2.00 0.68 | 0.06 -0.06 -0.05 | 0.03 0.00", "Si2 | -2.12 -0.74 -1.94 | -0.06 -0.06 0.08 | 0.13 0.00", "Si3 | 0.74 2.12 -1.95 | 0.06 0.06 0.08 | 0.13 0.00", "Si4 | -0.75 -2.06 2.10 | 0.01 0.02 -0.03 | 0.03 0.00", "Si5 | 2.06 0.75 2.10 | -0.02 -0.01 -0.03 | 0.03 0.00", "Si6 | 2.05 -2.05 -0.71 | -0.02 0.02 0.01 | 0.00 0.00", "Si7 | 2.11 3.46 -0.61 | 0.07 0.06 0.01 | 0.04 0.00", "Si8 | -3.46 -2.11 -0.61 | -0.06 -0.07 0.01 | 0.04 0.00", "Si9 | 3.44 4.80 -2.00 | 0.04 0.04 0.00 | 0.03 0.00", "Si10 | -4.80 -3.44 -2.00 | -0.04 -0.04 0.00 | 0.03 0.00"]}, "curves_in_HSE06": {"columns": "x | Q in u½Å | the cell's energy in eV above its own minimum, of Ga_Si–Pt_Si(0) | of Ga_Si–Pt_Si(-1). Brackets mark a point that the curve leaves out, as one charge's electrons are changing their state there or before it, and a dash one that wasn't obtained.", "points": ["-4.06 | -12.33 | (2.580) | –", "-3.53 | -10.71 | (1.895) | –", "-1.77 | -5.37 | (0.381) | (0.852)", "-0.88 | -2.67 | 0.147 | (0.602)", "0.00 | 0.00 | 0.000 | 0.181", "0.25 | 0.76 | 0.012 | 0.104", "0.50 | 1.52 | 0.045 | 0.047", "0.75 | 2.28 | 0.101 | 0.012", "1.00 | 3.04 | 0.176 | 0.000", "1.86 | 5.66 | 0.582 | 0.151", "2.70 | 8.20 | (1.185) | 0.619", "3.52 | 10.68 | (2.002) | 1.411", "4.37 | 13.25 | (3.118) | 2.596"]}, "host_crystal": {"primitive_cell_Å": ["0.0000 2.7221 -2.7221", "-2.7221 -2.7221 0.0000", "0.0000 2.7221 2.7221"], "supercell_matrix": [[-3, -6, -3], [-3, 0, 3], [-3, 0, -3]], "nearest_image_Å": 16.3, "means_over_directions_in_HSE06": {"optical_permittivity": 11.22, "static_permittivity": 11.2}, "masses_of_one_band_and_valley_in_HSE06": {"electron": {"density_of_states": 0.32, "harmonic_mean": 0.26}, "hole": {"density_of_states": 0.57, "harmonic_mean": 0.22}}}, "notes_on_the_results": {"notes_with_values_in_HSE06_unless_they_name_another_method": ["In the search for starts Ga_Si–Pt_Si(-1) had another spin within 0.1 eV, so its spin is undecided."]}, "run_times": ["HSE06 relaxation and search for lower electronic states in our DFT code, 3 runs (216 atoms): 34 to 78 s each on one H200.", "HSE06 in our DFT code: both charges' relaxations, the points of both curves, and the searches for lower electronic states (216 atoms): 355 s on one H200.", "HSE06 relaxation of the perfect supercell, and band edges in the primitive cell, in our DFT code (216 atoms): 14 s on one H100.", "HSE06 electron–phonon couplings with the band edges in our DFT code (216 atoms): 206 s on one H200.", "DD-r²SCAN in our DFT code: both charges' relaxations, the points of both curves, and the searches for lower electronic states (216 atoms): 1,126 s on one H200.", "DD-r²SCAN relaxation of the perfect supercell, and band edges in the primitive cell, in our DFT code (216 atoms): 26 s on one H200.", "HISS in our DFT code: both charges' relaxations, the points of both curves, and the searches for lower electronic states (216 atoms): 413 s on one H200.", "HISS relaxation of the perfect supercell, and band edges in the primitive cell, in our DFT code (216 atoms): 37 s on one H200.", "r²SCAN in our DFT code: both charges' relaxations, the points of both curves, and the searches for lower electronic states (216 atoms): 4,828 s on 32 vCPUs (Intel Xeon).", "r²SCAN relaxation of the perfect supercell, and band edges in the primitive cell, in our DFT code (216 atoms): 57 s on 32 vCPUs (AMD EPYC)."]}